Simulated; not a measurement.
{"formula": "C2H5Cl", "space_group": "P2_1/c", "property": "band gap", "method": {"name": "HSE06, without phonons or spin–orbit coupling, but for the values that name the coupling", "program": "dft", "known_error": "In our tests on crystals of molecules or rare-gas atoms, HSE06's gap was 2 to 4.6 eV narrower than our G₀W₀'s and 3.8 narrower than one measured band gap, though 0.3 above one edge of absorption."}, "notes": ["HSE06's band edges were sought on its k-mesh, at points where the ground state's bands lie at or near their edges, and where its own levels pointed to a narrower gap. So a place that symmetry doesn't fix is usually taken from those bands, and is only rough.", "Coordinates of k are in the reciprocal axes of the conventional cell."], "values": {"band_gap_eV": 7.19, "gap_type": "indirect, but nearly direct", "valence_top_at": "near k = (0.45, 0, −0.29)", "conduction_bottom_at": "zone-boundary point k = (0.5, 0, 0)", "least_direct_gap_eV": 7.22, "least_direct_gap_at": "zone-boundary point k = (0.5, 0, 0)", "band_gap_with_spin_orbit_eV": 7.18}, "structure": {"cell": {"a": 5.221, "b": 9.58, "c": 7.629, "beta": 123.09}, "sites": [["C", "4e", 0.0109, 0.2447, 0.1648], ["C", "4e", 0.2017, 0.1323, 0.7912], ["H", "4e", 0.0638, 0.0473, 0.7915], ["H", "4e", 0.1017, 0.7019, 0.2613], ["H", "4e", 0.1646, 0.7241, 0.9943], ["H", "4e", 0.152, 0.1629, 0.1598], ["H", "4e", 0.3777, 0.1604, 0.9513], ["Cl", "4e", 0.4059, 0.059, 0.6814]], "relaxed_in": "r²SCAN+rVV10", "starting_structure": "a measured one from the Crystallography Open Database"}, "ground_state": {"method": "r²SCAN+rVV10", "program": "dft", "energy_above_hull_meV_per_atom": 45, "band_gap_eV": 6.01, "magnetic_order": "none"}, "notes_on_the_results": {"notes": ["The gap with spin–orbit coupling is HSE06's, less the 0.01 eV that the coupling takes from the gap in r²SCAN on this structure.", "The remaining notes are on the crystal's structure and ground state.", "Its volume ends 10% smaller than in the measured structure from which it began. The calculation leaves out thermal and zero-point expansion."]}, "run_times": {"this_property": ["HSE06 single point with band energies (32 atoms, 18 k-points, bands at 7 k-points): 15 s on 16 vCPUs (Intel Xeon).", "r²SCAN single point (32 atoms, 36 k-points): 11 s on 4 vCPUs (Intel Xeon).", "r²SCAN single point (32 atoms, 126 k-points): 4 s on 16 vCPUs (AMD EPYC).", "r²SCAN single point with band energies, 3 runs (32 atoms, 36 k-points): from 3 s (bands at 10 k-points) to 11 s (bands at 96 k-points) on 16 vCPUs, summing to 24 s.", "r²SCAN+SOC single point with band energies (32 atoms, 36 k-points, with a search for the band edges over many further k-points): 6 s on 16 vCPUs (AMD EPYC).", "Together these used 14 vCPU-minutes.", "Of these, the runs added for a study of the band edges with spin–orbit coupling (methods run: r²SCAN, r²SCAN+SOC) used 9.8 vCPU-minutes.", "A calculation may also rest on runs that weren't added for it."]}}